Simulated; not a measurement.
{"formula": "Nd3AgSiS7", "space_group": "P6_3", "property": "band gap", "method": {"name": "HSE06, without phonons or spin–orbit coupling", "program": "our DFT code", "known_error": "In our tests on 80 compounds of Cu or Ag, HSE06 missed the measured gap by 0.35 eV on average, and was usually too narrow."}, "notes": ["HSE06's band edges were sought on its k-mesh, at points where the ground state's bands lie at or near their edges, and where its own levels pointed to a narrower gap. So a place that symmetry doesn't fix is usually taken from those bands, and is only rough.", "Real 4f levels can lie within the gap, and absorb light below it.", "Coordinates of k are in the reciprocal axes of the conventional cell.", "The remaining notes are on the crystal's structure and ground state.", "Nd is calculated as trivalent, with its 4f electrons held in the core, so their moment and levels are left out. Its PAW file is pslibrary's, regenerated with an added f projector that was set by agreement with VASP."], "structure": {"cell": {"a": 10.33, "c": 5.756}, "sites": [["Ag", "2a", 0, 0, 0], ["Nd", "6c", 0.1228, 0.3598, 0.4626], ["Si", "2b", "1/3", "2/3", 0.8732], ["S", "2b", "1/3", "2/3", 0.2383], ["S", "6c", 0.09, 0.2673, 0.9762], ["S", "6c", 0.1163, 0.5915, 0.7289]], "relaxed_in": "r²SCAN", "starting_structure": "a calculated one from the Materials Project"}, "values": {"band_gap_eV": 2.61, "gap_type": "indirect", "valence_top_at": "near k = (0, 0, 0.25)", "conduction_bottom_at": "K", "least_direct_gap_eV": 2.79, "least_direct_gap_at": "near k = (0.33, 0.17, 0)"}, "ground_state": {"method": "r²SCAN", "program": "our DFT code", "energy_above_hull_meV_per_atom": 0, "band_gap_eV": 2.05, "magnetic_order_without_4f_moments": "none"}, "run_times": {"this_property": ["Our DFT code, HSE06 single point with band energies (24 atoms, 36 k-points, bands at 4 k-points): 4.5 min on 32 vCPUs (AMD EPYC)."]}}